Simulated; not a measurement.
{"material": "ZrO2 with Mg on 3.12% of the cation sites and W on 3.12% of the cation sites, stress-free", "series": ["Fluorite oxides with 1 Mg on cation sites and 1 W on cation sites, in a cell of 32 formula units, stress-free: the host changes", "ZrO2 with 1 X on cation sites and 1 W on cation sites, in a cell of 32 formula units, stress-free: the element X changes", "ZrO2 with n Mg on cation sites and n W on cation sites, in a cell of 32 formula units, stress-free: the number n changes"], "method": "Plane-wave PAW DFT in our DFT code, with static nuclei, in a neutral periodic cell of 32 formula units, Zr30MgWO64. Structures were searched with the learned potential PET-MAD, which also proposed the steps, and relaxed on r²SCAN+rVV10's forces at the k-point (¼, ¼, ¼). Values in r²SCAN, PBEsol and LDA are each relaxed again in that functional, on its own lattice, and HSE06's are single points on the r²SCAN+rVV10 structures. Energies, gaps and charges are taken on four k-points that include Γ, after a search for lower electronic states, which also tries spin in the main method, and in the others if the gap is narrow. A gap is between the last filled and the first empty level there, a defect's included. The smooth cutoff is centred at 570 eV, or 510 eV in HSE06. The cell's edges are free and its angles held, but for the monoclinic phase's own. The polar phase's long axis is a, its polar and spacer layers alternate along b, and its polar axis is c. Space groups are those of the pure oxides. Each phase was tested for a plateau by relaxing its atoms further, towards 0.001 eV/Å, and then its cell if they moved, and any fall of over 0.5 meV per formula unit was kept. The cations are in one fixed quasi-random arrangement. Coordinations are Hoppe's effective ones, with their weighted bond lengths. The search for the tetragonal phase leans against forms in which Hf and Zr lose their eighth bond, and of two searches for a sevenfold phase, one that keeps it whole is preferred to one that half collapses. Two cells' levels are lined up by the mean electrostatic potential at their O atoms. There is no vibrational, surface or interface energy.", "known_errors": ["The checks against measurements give mean differences, for r²SCAN+rVV10 unless another method is named. Our marks were set beforehand. A value's is in brackets, and changes between compositions or stresses have to be within 50% of their size, with 80% going the right way.", "The polar phase's lattice constants, against measured ones of HfO2 with Ce, Y or Zr and of ZrO2: 0.6% off on 16 values (mark 1%). This met our marks.", "The HSE06 gap, against a film of Hf0.5Zr0.5O2: 6% too high on 1 value (mark 10%). This met our marks.", "The tetragonal phase's energy over the monoclinic's at 0 K, against the heats of that change in hot HfO2 and ZrO2: 28% too high on 2 values (mark 30%); the change is 98% off. This missed our marks.", "Whether the dopants with which one lab found a high remanent polarisation (Y, La, Sr, Ba, Nd, Sm and Er) favour polar over monoclinic HfO2, at 6.25%, more than those with a low one (Al, Ga, In, Mg, Co and Ni): 42 of 42 pairs go the right way. This met our marks. The order within either group wasn't tested.", "Which way HfO2's phases move with more Y, Sr, Ba, Mg or Ce, against experiment: 5 of 6 go the right way. This met our marks. The wrong one is Mg's.", "Other dopants weren't checked, nor the effects of vacancies or strain.", "VASP's r²SCAN+rVV10 differs by 6% on 23 energies (of 36 meV per formula unit on average).", "In undoped crystals, on 33 energies (of 47 meV per formula unit on average), the differences from the RPA are 6% for r²SCAN+rVV10, 33% for r²SCAN, 13% for PBEsol, 35% for LDA and 50% for HSE06.", "A doped cell's stress-free phases are searched twice, the second time harder. So a lower form may remain.", "Another quasi-random arrangement of the dopants changed 84 energies between phases by 24% on average, and 28 meV per formula unit at most."], "energy_over_the_polar_phase_meV_per_formula_unit": {"monoclinic (P2₁/c)": {"r²SCAN+rVV10": -32.9, "r²SCAN": -48.2, "PBEsol": -50.5, "LDA": -38.0, "HSE06": -59.4, "methods_agree_on_the_sign": "yes"}, "antipolar orthorhombic (Pbca)": {"r²SCAN+rVV10": -13.5, "r²SCAN": -9.0, "PBEsol": -11.2, "LDA": -13.7, "HSE06": -6.1, "methods_agree_on_the_sign": "yes"}, "tetragonal (P4₂/nmc)": {"r²SCAN+rVV10": 15.9, "r²SCAN": 16.1, "PBEsol": 17.3, "LDA": 5.9, "HSE06": 16.2, "methods_agree_on_the_sign": "yes"}}, "lowest_of_these": {"r²SCAN+rVV10": "monoclinic", "r²SCAN": "monoclinic", "PBEsol": "monoclinic", "LDA": "monoclinic", "HSE06": "monoclinic"}, "r²SCAN+rVV10_over_the_polar_phase_in_two_other_quasi_random_arrangements_searched_once_meV_per_formula_unit": [{"monoclinic": -36.1, "antipolar": -15.9, "tetragonal": 8.2}, {"monoclinic": -33.3, "antipolar": -10.4, "tetragonal": 15.0}], "changes": {"from": "ZrO2, stress-free", "the monoclinic (P2₁/c) phase's energy over the polar phase's, in meV per formula unit": {"r²SCAN+rVV10": 1.3, "r²SCAN": 2.2, "PBEsol": 2.2, "LDA": 1.5, "HSE06": 3.3, "methods_agree_on_the_sign": "too close to tell"}, "the antipolar orthorhombic (Pbca) phase's energy over the polar phase's, in meV per formula unit": {"r²SCAN+rVV10": 0.3, "r²SCAN": 1.0, "PBEsol": 0.0, "LDA": -0.5, "HSE06": 1.3, "methods_agree_on_the_sign": "too close to tell"}, "the tetragonal (P4₂/nmc) phase's energy over the polar phase's, in meV per formula unit": {"r²SCAN+rVV10": -10.9, "r²SCAN": -14.3, "PBEsol": -8.7, "LDA": -4.2, "HSE06": -15.5, "methods_agree_on_the_sign": "yes"}, "the polar phase's gap, in eV": {"r²SCAN+rVV10": -1.55, "r²SCAN": -1.51, "PBEsol": -1.37, "LDA": -1.44, "HSE06": -1.64, "methods_agree_on_the_sign": "yes"}, "the polar phase's last filled and first empty levels, in eV": {"HSE06": [0.13, -1.51]}}, "phases": {"polar orthorhombic (Pca2₁)": {"search": "PET-MAD relaxed 51 starts, of which 51 kept this phase, and r²SCAN+rVV10 refined 2.", "r²SCAN+rVV10": {"a_b_c_A": [5.265, 5.051, 5.076], "volume_per_cation_site_A3": 33.75, "by_element": {"Mg": {"coordination": 6.3, "bond_A": 2.165, "bader_charge_e": 1.78}, "Zr": {"coordination": 6.7, "bond_A": 2.142, "bader_charge_e": 2.69}, "W": {"coordination": 6.3, "bond_A": 1.969, "bader_charge_e": 3.14}, "O": {"coordination": 3.3, "bond_A": 2.132, "bader_charge_e": -1.34}}, "mean_anion_shifts_from_fluorite_A": {"tetragonal_along_a": 0.359, "polar_along_c": 0.281, "antipolar_along_c": 0.28}, "rms_shift_from_the_pure_phase_A": 0.07}, "r²SCAN": {"a_b_c_A": [5.283, 5.062, 5.091]}, "PBEsol": {"a_b_c_A": [5.251, 5.042, 5.065]}, "LDA": {"a_b_c_A": [5.205, 5.006, 5.025]}, "gap_eV": {"r²SCAN+rVV10": 2.85, "r²SCAN": 2.89, "PBEsol": 2.5, "LDA": 2.46, "HSE06": 3.88}}, "monoclinic (P2₁/c)": {"search": "PET-MAD relaxed 51 starts, of which 51 kept this phase, and r²SCAN+rVV10 refined 2.", "r²SCAN+rVV10": {"a_b_c_A": [5.281, 5.118, 5.217], "angles_deg": [90.0, 90.0, 99.0], "volume_per_cation_site_A3": 34.82, "by_element": {"Mg": {"coordination": 6.1, "bond_A": 2.143, "bader_charge_e": 1.78}, "Zr": {"coordination": 6.7, "bond_A": 2.139, "bader_charge_e": 2.68}, "W": {"coordination": 6.3, "bond_A": 1.971, "bader_charge_e": 3.13}, "O": {"coordination": 3.4, "bond_A": 2.132, "bader_charge_e": -1.33}}}, "r²SCAN": {"a_b_c_A": [5.325, 5.144, 5.21], "angles_deg": [90.0, 90.0, 99.3]}, "PBEsol": {"a_b_c_A": [5.288, 5.119, 5.198], "angles_deg": [90.0, 90.0, 99.5]}, "LDA": {"a_b_c_A": [5.23, 5.075, 5.168], "angles_deg": [90.0, 90.0, 99.4]}, "gap_eV": {"r²SCAN+rVV10": 2.8, "r²SCAN": 2.78, "PBEsol": 2.41, "LDA": 2.41, "HSE06": 3.81}, "last_filled_and_first_empty_levels'_shifts_from_the_polar_phase_eV": {"HSE06": [-0.03, -0.1]}}, "antipolar orthorhombic (Pbca)": {"search": "PET-MAD relaxed 51 starts, of which 51 kept this phase, and r²SCAN+rVV10 refined 2.", "r²SCAN+rVV10": {"a_b_c_A": [5.248, 5.023, 5.077], "volume_per_cation_site_A3": 33.46, "by_element": {"Mg": {"coordination": 6.4, "bond_A": 2.175, "bader_charge_e": 1.78}, "Zr": {"coordination": 6.8, "bond_A": 2.146, "bader_charge_e": 2.69}, "W": {"coordination": 6.6, "bond_A": 1.982, "bader_charge_e": 3.14}, "O": {"coordination": 3.4, "bond_A": 2.136, "bader_charge_e": -1.34}}}, "r²SCAN": {"a_b_c_A": [5.257, 5.036, 5.091]}, "PBEsol": {"a_b_c_A": [5.237, 5.014, 5.066]}, "LDA": {"a_b_c_A": [5.199, 4.978, 5.024]}, "gap_eV": {"r²SCAN+rVV10": 2.94, "r²SCAN": 2.94, "PBEsol": 2.58, "LDA": 2.57, "HSE06": 3.97}, "last_filled_and_first_empty_levels'_shifts_from_the_polar_phase_eV": {"HSE06": [-0.14, -0.05]}}, "tetragonal (P4₂/nmc)": {"search": "PET-MAD relaxed 51 starts, of which 51 kept this phase, and r²SCAN+rVV10 refined 2.", "r²SCAN+rVV10": {"a_b_c_A": [5.22, 5.081, 5.079], "volume_per_cation_site_A3": 33.68, "by_element": {"Mg": {"coordination": 5.1, "bond_A": 2.1, "bader_charge_e": 1.77}, "Zr": {"coordination": 6.5, "bond_A": 2.145, "bader_charge_e": 2.69}, "W": {"coordination": 5.1, "bond_A": 1.879, "bader_charge_e": 3.14}, "O": {"coordination": 3.2, "bond_A": 2.127, "bader_charge_e": -1.34}}, "rms_shift_from_the_pure_phase_A": 0.16, "share_of_Hf_and_Zr_with_eight_bonds_of_those_that_vacancies_allow": 0.9}, "r²SCAN": {"a_b_c_A": [5.251, 5.093, 5.091]}, "PBEsol": {"a_b_c_A": [5.201, 5.07, 5.068]}, "LDA": {"a_b_c_A": [5.107, 5.03, 5.03]}, "gap_eV": {"r²SCAN+rVV10": 3.43, "r²SCAN": 3.52, "PBEsol": 3.04, "LDA": 2.83, "HSE06": 4.48}, "last_filled_and_first_empty_levels'_shifts_from_the_polar_phase_eV": {"HSE06": [-0.2, 0.39]}}, "non-polar orthorhombic (Pbcn)": {"search": "PET-MAD relaxed 51 starts, of which 50 kept this phase, and r²SCAN+rVV10 refined 2.", "not_found": "In r²SCAN+rVV10 it relaxed to a structure nearer to the tetragonal phase. It ended 0.16 Å rms from the pure tetragonal phase, with 0 atoms over 0.7 Å from its sites, and 8% of the way to the polar phase. That end lies at +15.9 meV per formula unit from the polar phase."}}, "r²SCAN+rVV10_structure_of_the_polar_phase": {"cell_A": [[10.53, 0.0, 0.0], [0.0, 10.101, 0.0], [0.0, 0.0, 10.153]], "fractional_positions": {"Mg": "0.0162 0.0037 0.0061", "Zr": "0.0170 0.0093 0.4979; 0.9832 0.2368 0.2458; 0.9864 0.2369 0.7515; 0.0141 0.5083 0.0003; 0.0124 0.5086 0.5023; 0.9832 0.7473 0.2522; 0.9832 0.7475 0.7568; 0.2314 0.0109 0.2456; 0.2309 0.0069 0.7518; 0.2595 0.2366 0.9920; 0.2665 0.2394 0.4996; 0.2343 0.5080 0.7512; 0.2657 0.7474 0.9968; 0.2628 0.7432 0.5026; 0.5140 0.0101 0.0004; 0.5160 0.0056 0.4996; 0.4897 0.2403 0.2534; 0.4847 0.2401 0.7494; 0.5162 0.5076 0.9983; 0.5169 0.5050 0.5021; 0.4844 0.7427 0.2477; 0.4859 0.7405 0.7488; 0.7371 0.0102 0.2463; 0.7360 0.0099 0.7517; 0.7678 0.2386 0.9989; 0.7683 0.2417 0.5008; 0.7344 0.5105 0.2493; 0.7366 0.5081 0.7511; 0.7692 0.7458 0.9986; 0.7644 0.7421 0.5014", "W": "0.2318 0.5104 0.2499", "O": "0.1349 0.1538 0.1282; 0.1178 0.1459 0.3751; 0.1343 0.1425 0.6231; 0.1208 0.1477 0.8724; 0.0737 0.4195 0.1921; 0.1906 0.4150 0.4164; 0.0697 0.4065 0.6757; 0.1828 0.4111 0.9325; 0.1457 0.6368 0.1335; 0.1158 0.6395 0.3728; 0.1354 0.6421 0.6264; 0.1150 0.6434 0.8799; 0.0696 0.9080 0.1845; 0.1854 0.9100 0.4287; 0.0673 0.9080 0.6745; 0.1828 0.9075 0.9256; 0.3821 0.1181 0.1252; 0.3666 0.1047 0.3745; 0.3840 0.1065 0.6237; 0.3672 0.1031 0.8742; 0.3108 0.3613 0.1918; 0.4358 0.3370 0.4329; 0.3167 0.3407 0.6789; 0.4299 0.3405 0.9311; 0.3778 0.5988 0.1305; 0.3534 0.5998 0.3679; 0.3851 0.6051 0.6222; 0.3667 0.6070 0.8751; 0.3199 0.8437 0.1760; 0.4342 0.8337 0.4308; 0.3169 0.8387 0.6804; 0.4354 0.8388 0.9313; 0.6335 0.1458 0.1255; 0.6176 0.1434 0.3750; 0.6348 0.1437 0.6250; 0.6132 0.1446 0.8760; 0.5651 0.4087 0.1802; 0.6845 0.4080 0.4284; 0.5676 0.4088 0.6803; 0.6822 0.4091 0.9303; 0.6317 0.6445 0.1252; 0.6108 0.6413 0.3756; 0.6351 0.6420 0.6254; 0.6172 0.6446 0.8749; 0.5647 0.9126 0.1823; 0.6844 0.9100 0.4301; 0.5654 0.9094 0.6793; 0.6809 0.9128 0.9325; 0.8820 0.1052 0.1232; 0.8684 0.1067 0.3733; 0.8854 0.1047 0.6229; 0.8606 0.1145 0.8691; 0.8220 0.3452 0.1782; 0.9373 0.3396 0.4299; 0.8189 0.3418 0.6779; 0.9359 0.3420 0.9312; 0.8879 0.6091 0.1267; 0.8628 0.6057 0.3776; 0.8857 0.6077 0.6277; 0.8665 0.6030 0.8775; 0.8135 0.8379 0.1840; 0.9344 0.8388 0.4316; 0.8145 0.8402 0.6805; 0.9288 0.8415 0.9282"}}, "run_times": ["one phase's search with PET-MAD, and its r²SCAN+rVV10 relaxations in our DFT code, 20 runs (96 atoms): 124 to 382 s each on 8 vCPUs (AMD EPYC, AMD EPYC 9755, Intel Xeon).", "tighter r²SCAN+rVV10 relaxations of the phases in our DFT code, 12 runs (96 atoms): 50 to 79 s each on 8 vCPUs (AMD EPYC 9755).", "r²SCAN+rVV10 single points in our DFT code, with a search for lower electronic states and Bader charges (96 atoms): 1,786 s on 8 vCPUs (AMD EPYC 9755).", "the phases, bands and saddle relaxed again in r²SCAN, in our DFT code, with steps from PET-MAD (96 atoms): 2,949 s on 8 vCPUs (AMD EPYC 9755).", "tighter r²SCAN relaxations of the phases in our DFT code (96 atoms): 192 s on 8 vCPUs (AMD EPYC 9755).", "r²SCAN single points in our DFT code, with a search for lower electronic states (96 atoms): 694 s on 8 vCPUs (AMD EPYC 9755).", "the phases, bands and saddle relaxed again in PBEsol, in our DFT code, with steps from PET-MAD (96 atoms): 1,401 s on 8 vCPUs (AMD EPYC 9755).", "tighter PBEsol relaxations of the phases in our DFT code (96 atoms): 176 s on 8 vCPUs (AMD EPYC 9755).", "PBEsol single points in our DFT code, with a search for lower electronic states (96 atoms): 168 s on 8 vCPUs (AMD EPYC 9755).", "the phases, bands and saddle relaxed again in LDA, in our DFT code, with steps from PET-MAD (96 atoms): 2,932 s on 8 vCPUs (AMD EPYC 9755).", "tighter LDA relaxations of the phases in our DFT code (96 atoms): 164 s on 8 vCPUs (AMD EPYC 9755).", "LDA single points in our DFT code, with a search for lower electronic states (96 atoms): 199 s on 8 vCPUs (AMD EPYC 9755).", "HSE06 single points in our DFT code, with a search for lower electronic states, 2 runs (96 atoms): 61 to 65 s each on one H100.", "r²SCAN+rVV10 single points in our DFT code, with a search for lower electronic states, 3 runs (96 atoms): 165 to 210 s each on 8 vCPUs (AMD EPYC 9755)."]}